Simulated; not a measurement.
{"formula": "Sc6Mn2Ag", "space_group": "Immm", "property": "magnetic ground state among collinear orders", "method": {"name": "r²SCAN", "program": "dft", "known_error": "On metals of V to Ni other than oxides and halides in our tests, it told rightly whether a magnet has a net moment or is an antiferromagnet in 82 of 96, made strong magnets' net moments 14% too large on average, and gave moments to 13 of 22 that have no magnetic order. Its competing phases and elements may have used any of our builds. Put on one zero, their energies agreed within 0.13 meV per atom in nine of ten, but about one magnetic run in fifty ended in another state."}, "notes": ["The moments are spins alone, and a site's is that within a sphere whose radius is about 0.4 of its atom's shortest bond.", "A label such as Sc1 counts that element's sites, in the structure's order.", "Moments that are too large can reverse the polarisation's sign, as they do in iron.", "In our tests r²SCAN made most magnetic metals' net moments too large, a few by over half. A weak moment can be several times too large, and even a large one may not be real."], "caution": "Some of these results are doubtful; see the notes after them.", "values": {"magnetic_order": "ferromagnetic", "kind_of_order_is_decided_in_this_method": false, "net_moment_μB_per_formula_unit": 3.16, "magnetisation_T": 0.19, "site_moments_μB": {"Sc1": -0.32, "Sc2": -0.2, "Sc3": -0.38, "Mn1": 3.26, "Mn2": 3.14, "Ag1": -0.04, "Ag2": -0.04}, "spin_polarisation_at_fermi_level_percent": -8, "list_of_orders": [{"order": "parallel spins", "energy_meV_per_magnetic_atom": 0}, {"order": "spins opposed in none of the Mn2–Mn2 pairs at 2.44 Å, none of the Mn1–Mn1 pairs at 2.60 Å, half of the Mn1–Mn2 pairs at 5.74 Å and none of the Mn1–Mn1 pairs at 6.32 Å", "energy_meV_per_magnetic_atom": 27}, {"order": "spins opposed in none of the Mn2–Mn2 pairs at 2.44 Å, none of the Mn1–Mn1 pairs at 2.60 Å, all of the Mn1–Mn2 pairs at 5.74 Å and none of the Mn1–Mn1 pairs at 6.32 Å", "energy_meV_per_magnetic_atom": 37}, {"order": "spins opposed in all of the Mn2–Mn2 pairs at 2.44 Å, none of the Mn1–Mn1 pairs at 2.60 Å, half of the Mn1–Mn2 pairs at 5.74 Å and all of the Mn1–Mn1 pairs at 6.32 Å", "energy_meV_per_magnetic_atom": 52}]}, "structure": {"cell": {"a": 8.914, "b": 9.284, "c": 9.277}, "sites": [["Sc", "8l", 0, 0.2088, 0.1747], ["Sc", "8m", 0.2995, 0, 0.2518], ["Sc", "8n", 0.3211, 0.2726, 0], ["Mn", "4e", 0.1457, 0, 0], ["Mn", "4i", 0, 0, 0.3688], ["Ag", "2b", 0, 0.5, 0.5], ["Ag", "2d", 0.5, 0, 0.5]], "relaxed_in": "r²SCAN", "starting_structure": "a calculated one from the Alexandria database"}, "ground_state": {"method": "r²SCAN", "program": "dft", "energy_above_hull_meV_per_atom": 74}, "notes_on_the_results": {"notes": ["By their coarse meshes of k-points, the list's energies can be several meV off.", "The polarisation is averaged over about 0.1 eV, and is negative since it favours the minority spin.", "The magnetic order is undecided, since the lowest states are too close to rank with confidence. One of them has opposed spins and no net moment, and the values are for another. The opposed moments on Sc are too small to count in the order's name, and over 0.5 μB they would make it ferrimagnetic.", "This is the lowest state found from 19 collinear starts. The list's distances and energies, per Mn, are from rougher runs with fewer k-points, on the structure relaxed from parallel spins. With the two compared states relaxed and with the full k-points, the best other state (spins opposed in none of the Mn2–Mn2 pairs at 2.44 Å, none of Mn1–Mn1 at 2.60 Å, all of Mn1–Mn2 at 5.74 Å and none of Mn1–Mn1 at 6.32 Å) lies 2.8 meV per Mn higher. The list leaves out further states, from +42 up.", "The best other state, which lay at +37 meV per Mn in the rougher runs, has relaxed into a structure that differs from the ground state's by a strain of up to 4.6% and shifts of up to 0.06 Å. A start with parallel spins that is relaxed from there reaches no clearly lower form."]}}